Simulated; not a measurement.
{"material": "amorphous SiO₂/largely crystalline HfO₂ with an oxide layer of 75% Ga and 25% Nb", "family": "dipole layers between amorphous silica and largely crystalline hafnia", "design": {"dopant": "Nb", "codopant": "Ga", "share": 75}, "added_cations_1e14_per_cm2": {"Ga": 5.44, "Nb": 1.81}, "method": "Learned potentials made this structure. NEP89 quenched the two films, and PET-MAD relaxed them, and then, with every mass set to 25 u, melted the middle of the stack at 5000 K, held it at 3200 K for 4.5 ps, cooled it to 1400 K in 9 ps and then to 100 K, and relaxed it. r²SCAN at 500 eV (PAW, Γ point, dipole correction) then relaxed it for up to 12 steps, towards 0.12 eV/Å. Atoms tagged 0 stayed where the potentials put them, and those tagged 2 moved as one body. The undoped stacks' and crystalline oxides' values were calculated beforehand in the DFT code, with the same PAW files. A threshold shift is the vacuum step of a blank, which is the same stack with a layer of HfO₂, less this stack's.", "check_against_measurements": "This method missed its check: for six elements, differences between mean shifts were 0.32 V off, where 0.25 was allowed and predicting no change gives 0.44. That supports a large change's direction, and not its size. The other quantities are unchecked. No measured shift was compared for Ga. No measured shift was compared for Nb.", "limits": "There is no silicon channel, gate metal or fixed charge, and the layer was put at the interface by hand. The potentials have no explicit long-range electrostatics. PET-MAD's energies favour large dipoles more than r²SCAN's do, so it probably exaggerates differences between layers. The slab's free faces can set its gap. The melt's height is fixed by an assumed volume for each oxide, which the added thickness mostly repeats.", "note": "This is one small glass. Its step scatters from glass to glass by 0.6 to 1.2 V, depending on the layer, so only the mean of many is a prediction. A state's shares are as the DFT code divides it among the atoms, and another division would give other shares.", "zero_of_the_shifts": "The blank only adds HfO₂ to HfO₂, which should shift nothing, yet its vacuum step lies 0.26 ± 0.05 V from that of the stack with no layer, for an unknown cause. So the zero of these shifts is unsure by about that much, and those from the blank were mostly more negative than the measured ones.", "threshold_shift_of_all_cells_V": {"mean": 0.107, "standard_error": 0.062, "cells": 126, "mean_from_the_stack_with_no_layer": 0.369}, "r2SCAN": {"vacuum_step_hafnia_less_silica_eV": -1.05, "slab_gap_eV": 3.807, "highest_filled_state_shares": {"Si": 0.0, "O": 0.96, "Hf": 0.04, "Ga": 0.0, "Nb": 0.0}, "lowest_empty_state_shares": {"Si": 0.02, "O": 0.32, "Hf": 0.03, "Ga": 0.03, "Nb": 0.6}, "threshold_shift_V": -0.863, "largest_force_left_eV_per_angstrom": 0.076, "dopants": {"Ga": {"effective_coordination_number": 4.07, "oxygen_bond_angstrom": 1.852, "share_of_its_oxygens_on_Si": 0.18, "share_of_its_oxygens_on_Hf": 0.68}, "Nb": {"effective_coordination_number": 4.4, "oxygen_bond_angstrom": 1.879, "share_of_its_oxygens_on_Si": 0.22, "share_of_its_oxygens_on_Hf": 0.44}}, "Si_O_Si_bridges": 44, "oxygens_on_one_Si": 8, "O_O_bonds": 0}, "structure_from_the_learned_potentials": {"cell_angstrom": [10.5, 10.5, 29.0], "elements": "Si Si O O O O Si Si O Si Si Si O O Si O O O O O Si Si Si O Si Si O O Si Si O Si O O O O O Si Si O O O O O O O O O O O Si O Si O O O Si O O O Si O O O O O O O O Si Si O O O O O O O O Hf Hf O Hf Hf O O Hf O O Hf Hf O O O Hf O O O O O O O Hf O O Hf Hf Hf Hf O O Hf Hf O O O Hf Hf O O O O O O Hf O O Hf Hf O O O O Hf O O Hf O O O Hf O Hf O Ga O Ga O O Ga O O Ga Ga O Nb O O O O O Nb O Ga O O", "tags": "0101000101110111110101010110000011101111000110111011010110100001100110101222221122222221122112121212111111122221122122211121221212122111112211111111111111111111111111", "positions_angstrom": [[0.085, 1.847, 6.323], [1.386, 8.638, 9.46], [5.733, 1.923, 8.986], [2.505, 1.83, 11.433], [9.48, 2.924, 5.692], [9.494, 8.159, 6.263], [8.336, 3.964, 6.319], [10.284, 9.262, 11.965], [6.788, 7.422, 6.034], [5.05, 4.456, 13.346], [6.923, 1.94, 10.047], [2.311, 0.221, 11.423], [6.843, 3.628, 5.744], [3.79, 7.313, 11.63], [4.483, 8.598, 12.341], [6.054, 5.232, 12.355], [6.968, 6.196, 10.226], [0.82, 0.011, 12.026], [8.656, 5.58, 6.215], [8.729, 9.738, 11.914], [0.212, 9.227, 6.614], [3.276, 3.28, 11.397], [4.4, 2.756, 8.591], [0.467, 4.093, 12.627], [8.275, 7.118, 6.695], [6.851, 7.571, 9.39], [2.339, 9.868, 10.016], [4.267, 8.167, 5.252], [3.259, 9.254, 6.002], [3.869, 7.798, 8.37], [1.657, 8.867, 5.891], [5.261, 3.991, 6.006], [9.031, 2.507, 12.952], [6.937, 3.459, 10.626], [10.318, 8.61, 13.457], [4.216, 2.88, 5.38], [3.545, 9.992, 12.265], [9.082, 2.376, 14.597], [7.146, 4.956, 11.227], [3.748, 3.371, 9.872], [1.594, 2.156, 5.774], [10.28, 0.24, 6.127], [2.362, 7.375, 8.798], [5.224, 7.925, 9.32], [0.925, 4.917, 15.464], [8.092, 7.309, 8.316], [8.308, 1.556, 9.301], [4.421, 3.168, 12.548], [9.875, 3.283, 10.265], [3.715, 9.208, 7.573], [9.642, 3.637, 11.873], [7.417, 8.983, 9.925], [5.203, 6.975, 5.931], [8.634, 4.926, 11.852], [8.313, 3.641, 7.9], [6.032, 8.944, 12.056], [7.224, 9.774, 11.304], [0.012, 2.103, 7.925], [0.347, 8.327, 10.711], [4.516, 6.73, 7.371], [3.172, 1.799, 6.051], [5.078, 5.465, 5.306], [3.427, 1.845, 7.662], [3.866, 5.511, 13.664], [2.7, 4.803, 11.497], [3.462, 0.288, 5.495], [4.916, 3.97, 7.618], [0.124, 2.062, 15.204], [6.708, 0.801, 11.181], [9.313, 2.744, 8.793], [2.977, 6.11, 12.434], [0.502, 9.185, 8.233], [5.617, 7.58, 17.889], [4.34, 4.269, 21.935], [1.864, 2.513, 23.693], [4.673, 6.018, 23.747], [9.923, 2.511, 23.747], [1.864, 6.016, 23.694], [8.744, 3.797, 15.374], [9.695, 5.351, 16.615], [3.23, 9.515, 22.22], [7.113, 9.517, 23.691], [5.818, 7.764, 23.321], [0.566, 4.261, 23.322], [4.34, 0.766, 21.936], [1.813, 7.766, 21.734], [0.566, 7.762, 23.321], [5.257, 0.538, 14.706], [6.222, 10.424, 17.651], [0.569, 0.762, 23.323], [8.481, 9.514, 22.22], [3.063, 7.688, 18.292], [3.012, 4.447, 18.136], [9.593, 0.763, 21.935], [4.174, 2.689, 18.003], [7.063, 7.762, 21.734], [8.296, 9.566, 20.073], [1.864, 9.514, 23.693], [0.543, 6.004, 19.216], [7.114, 6.017, 23.694], [8.184, 2.594, 20.156], [0.462, 9.276, 19.508], [6.937, 4.315, 19.638], [5.756, 9.46, 19.901], [0.805, 0.604, 17.786], [1.594, 7.627, 19.676], [1.534, 4.253, 19.562], [3.229, 6.018, 22.22], [5.816, 0.764, 23.322], [4.672, 9.515, 23.747], [7.111, 2.514, 23.692], [4.364, 9.406, 18.444], [9.526, 9.711, 18.239], [9.924, 6.012, 23.745], [1.813, 4.265, 21.737], [5.656, 6.05, 19.987], [8.48, 2.512, 22.221], [8.48, 6.013, 22.22], [4.67, 2.518, 23.748], [2.96, 9.521, 20.083], [2.964, 2.575, 19.964], [8.149, 6.01, 20.072], [9.59, 4.26, 21.936], [3.964, 9.271, 16.447], [3.23, 2.517, 22.22], [7.063, 0.764, 21.736], [0.464, 2.448, 19.792], [5.815, 4.266, 23.323], [6.856, 4.031, 16.301], [7.06, 4.266, 21.737], [0.284, 3.779, 17.656], [1.813, 0.767, 21.735], [9.591, 7.764, 21.933], [7.015, 7.738, 19.684], [5.582, 4.59, 17.885], [2.936, 5.947, 20.173], [6.931, 0.756, 19.55], [2.863, 2.412, 16.429], [4.342, 7.767, 21.933], [9.923, 9.512, 23.747], [1.859, 0.8, 19.55], [7.622, 8.441, 15.165], [4.255, 6.039, 18.597], [3.562, 0.749, 18.346], [0.511, 5.505, 13.738], [8.616, 1.007, 18.252], [7.004, 7.623, 16.679], [10.206, 7.292, 16.673], [5.757, 2.442, 19.462], [0.804, 0.473, 15.955], [1.63, 6.716, 13.024], [5.821, 4.114, 14.677], [9.467, 2.636, 18.7], [6.488, 0.817, 16.041], [9.509, 6.261, 14.524], [3.811, 9.915, 14.806], [5.804, 2.374, 16.759], [2.029, 10.482, 14.751], [8.264, 3.994, 18.013], [9.908, 9.75, 16.112], [8.15, 8.214, 18.016], [9.468, 8.124, 15.06], [4.358, 8.315, 13.931], [1.378, 3.306, 16.148], [8.018, 1.313, 15.154], [7.63, 5.929, 16.463]]}, "structure_after_r2SCAN": {"cell_angstrom": [10.5, 10.5, 29.0], "elements": "Si Si O O O O Si Si O Si Si Si O O Si O O O O O Si Si Si O Si Si O O Si Si O Si O O O O O Si Si O O O O O O O O O O O Si O Si O O O Si O O O Si O O O O O O O O Si Si O O O O O O O O Hf Hf O Hf Hf O O Hf O O Hf Hf O O O Hf O O O O O O O Hf O O Hf Hf Hf Hf O O Hf Hf O O O Hf Hf O O O O O O Hf O O Hf Hf O O O O Hf O O Hf O O O Hf O Hf O Ga O Ga O O Ga O O Ga Ga O Nb O O O O O Nb O Ga O O", "tags": "0101000101110111110101010110000011101111000110111011010110100001100110101222221122222221122112121212111111122221122122211121221212122111112211111111111111111111111111", "positions_angstrom": [[0.085, 1.847, 6.323], [1.384, 8.636, 9.462], [5.733, 1.923, 8.986], [2.499, 1.831, 11.416], [9.48, 2.924, 5.692], [9.494, 8.159, 6.263], [8.336, 3.964, 6.319], [10.287, 9.261, 11.974], [6.788, 7.422, 6.034], [5.038, 4.449, 13.362], [6.925, 1.934, 10.045], [2.305, 0.223, 11.418], [6.843, 3.628, 5.744], [3.784, 7.328, 11.647], [4.47, 8.613, 12.369], [6.088, 5.197, 12.399], [6.963, 6.183, 10.245], [0.81, 0.022, 12.012], [8.656, 5.58, 6.215], [8.726, 9.724, 11.931], [0.212, 9.227, 6.614], [3.266, 3.284, 11.394], [4.4, 2.756, 8.591], [0.484, 4.056, 12.617], [8.275, 7.118, 6.695], [6.855, 7.556, 9.401], [2.336, 9.864, 10.015], [4.267, 8.167, 5.252], [3.259, 9.254, 6.002], [3.869, 7.798, 8.37], [1.657, 8.867, 5.891], [5.261, 3.991, 6.006], [9.035, 2.482, 12.956], [6.942, 3.449, 10.632], [10.347, 8.621, 13.471], [4.216, 2.88, 5.38], [3.533, 10.0, 12.269], [9.069, 2.347, 14.602], [7.158, 4.94, 11.243], [3.751, 3.376, 9.872], [1.594, 2.156, 5.774], [10.28, 0.24, 6.127], [2.362, 7.375, 8.798], [5.229, 7.916, 9.315], [0.9, 4.865, 15.438], [8.092, 7.309, 8.316], [8.306, 1.553, 9.291], [4.4, 3.174, 12.554], [9.875, 3.265, 10.265], [3.715, 9.208, 7.573], [9.648, 3.609, 11.875], [7.418, 8.963, 9.947], [5.203, 6.975, 5.931], [8.652, 4.908, 11.851], [8.313, 3.641, 7.9], [6.021, 8.952, 12.076], [7.221, 9.764, 11.318], [0.012, 2.103, 7.925], [0.346, 8.327, 10.717], [4.516, 6.73, 7.371], [3.172, 1.799, 6.051], [5.078, 5.465, 5.306], [3.427, 1.845, 7.662], [3.868, 5.524, 13.66], [2.697, 4.812, 11.492], [3.462, 0.288, 5.495], [4.916, 3.97, 7.618], [0.096, 2.042, 15.243], [6.714, 0.793, 11.176], [9.313, 2.744, 8.793], [2.973, 6.116, 12.434], [0.502, 9.185, 8.233], [5.643, 7.587, 17.924], [4.369, 4.278, 21.978], [1.892, 2.523, 23.735], [4.701, 6.028, 23.789], [9.951, 2.521, 23.79], [1.892, 6.026, 23.736], [8.698, 3.773, 15.348], [9.664, 5.308, 16.571], [3.258, 9.525, 22.262], [7.141, 9.527, 23.734], [5.846, 7.774, 23.364], [0.595, 4.27, 23.365], [4.369, 0.776, 21.978], [1.841, 7.776, 21.777], [0.594, 7.772, 23.364], [5.245, 0.541, 14.735], [6.247, 10.402, 17.686], [0.597, 0.771, 23.365], [8.509, 9.524, 22.262], [3.086, 7.69, 18.332], [3.019, 4.455, 18.178], [9.621, 0.773, 21.977], [4.176, 2.692, 18.049], [7.091, 7.772, 21.777], [8.328, 9.579, 20.105], [1.892, 9.523, 23.735], [0.572, 6.005, 19.345], [7.143, 6.027, 23.737], [8.22, 2.615, 20.192], [0.489, 9.266, 19.52], [6.959, 4.32, 19.669], [5.78, 9.46, 19.947], [0.807, 0.615, 17.827], [1.63, 7.631, 19.729], [1.556, 4.265, 19.62], [3.258, 6.028, 22.262], [5.844, 0.774, 23.365], [4.7, 9.524, 23.789], [7.139, 2.523, 23.734], [4.383, 9.402, 18.488], [9.536, 9.718, 18.281], [9.952, 6.022, 23.787], [1.841, 4.275, 21.779], [5.682, 6.056, 20.011], [8.508, 2.521, 22.263], [8.508, 6.022, 22.262], [4.698, 2.528, 23.79], [2.98, 9.523, 20.127], [2.99, 2.586, 20.003], [8.175, 6.014, 20.106], [9.619, 4.27, 21.978], [3.95, 9.296, 16.492], [3.258, 2.527, 22.262], [7.091, 0.774, 21.778], [0.488, 2.461, 19.815], [5.843, 4.276, 23.366], [6.829, 4.007, 16.32], [7.089, 4.276, 21.779], [0.276, 3.799, 17.671], [1.841, 0.777, 21.777], [9.62, 7.773, 21.975], [7.045, 7.736, 19.722], [5.59, 4.573, 17.922], [2.985, 5.957, 20.215], [6.946, 0.756, 19.588], [2.849, 2.392, 16.493], [4.37, 7.776, 21.976], [9.951, 9.522, 23.789], [1.882, 0.804, 19.588], [7.647, 8.436, 15.206], [4.275, 6.041, 18.624], [3.59, 0.753, 18.412], [0.502, 5.478, 13.72], [8.626, 1.016, 18.281], [7.034, 7.617, 16.72], [10.207, 7.219, 16.646], [5.787, 2.444, 19.501], [0.798, 0.457, 15.992], [1.618, 6.702, 13.025], [5.744, 4.079, 14.725], [9.485, 2.646, 18.722], [6.484, 0.793, 16.07], [9.489, 6.246, 14.478], [3.799, 9.921, 14.844], [5.804, 2.346, 16.803], [2.019, 10.489, 14.771], [8.259, 3.985, 18.019], [9.946, 9.694, 16.164], [8.19, 8.193, 18.055], [9.478, 8.096, 15.062], [4.342, 8.325, 13.956], [1.368, 3.286, 16.185], [8.004, 1.284, 15.157], [7.599, 5.908, 16.449]]}, "run_times": ["melt and quench of 2 cells with the learned potential PET-MAD, 64 runs (166 atoms): 2,062 to 4,913 s each on 4 vCPUs (AMD EPYC, Intel Xeon).", "r²SCAN relaxation, 128 runs (166 atoms): 105 to 1,262 s each on 16 vCPUs (AMD EPYC, Intel Xeon).", "HSE06 single point, 4 runs (166 atoms): 441 to 734 s each on 16 vCPUs (AMD EPYC)."]}